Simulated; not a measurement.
{"formula": "C8H20Cl2N2O3Pt", "space_group": "P-1", "property": "relaxed structure and formation energy", "method": {"name": "r²SCAN+rVV10", "program": "dft", "known_error": "On molecular and organic crystals with hydrogen in our tests, none with a Hubbard U, it put 14 formation energies 0.1 eV per atom below their measured enthalpies, and made volumes 5% too small, on average. Its competing phases and elements may have used any of our builds. Put on one zero, their energies agreed within 0.13 meV per atom in nine of ten, but about one magnetic run in fifty ended in another state."}, "notes": ["The values with spin–orbit coupling rest on a further run, with no atom moved. All the others leave it out.", "The hull is built from a list of measured and predicted phases of these elements, in the same method. Most of those were relaxed by a learned potential and then loosely by DFT, which in a few left the potential's cell as it was.", "In our tests the cohesive energies of 22 transition metals missed by 0.4 eV per atom on average, and a compound carries its elements' errors in proportion.", "The formation energy leaves out zero-point energy, which matters with so much hydrogen, and in our tests those of compounds rich in N–H bonds lay 0.06 to 0.19 eV per atom below their measured enthalpies.", "The cohesive energy is relative to free atoms, and not to free molecules.", "An organic compound can lie far above the hull and still keep, since its bonds change only over high barriers.", "The groups are judged by their atoms' distances, and leave out bonds to metals.", "A label such as N1 counts that element's sites, in the structure's order.", "The formation energy is relative to N₂ molecules, H₂ molecules, fcc Pt, graphite, O₂ molecules and Cl₂ molecules.", "Our list of phases has no other structure of this formula, so none was compared.", "In a crystal of molecules, the gap in r²SCAN+rVV10 was typically 35 to 45% narrower than by G₀W₀ in our tests."], "structure": {"cell": {"a": 7.345, "b": 7.68, "c": 12.637, "alpha": 101.7, "beta": 97.64, "gamma": 109.58}, "sites": [["N", "2i", 0.0955, 0.0338, 0.1619], ["N", "2i", 0.3788, 0.4103, 0.2466], ["H", "2i", 0.0312, 0.9845, 0.2238], ["H", "2i", 0.0192, 0.9394, 0.0849], ["H", "2i", 0.0921, 0.6307, 0.4819], ["H", "2i", 0.0988, 0.8558, 0.4613], ["H", "2i", 0.0745, 0.3593, -0.0034], ["H", "2i", 0.3, 0.8434, 0.5494], ["H", "2i", 0.2551, 0.2858, 0.6424], ["H", "2i", 0.3274, 0.9402, 0.2042], ["H", "2i", 0.3325, 0.5134, 0.402], ["H", "2i", 0.3086, 0.4575, 0.5648], ["H", "2i", 0.3594, 0.0768, 0.1071], ["H", "2i", 0.3592, 0.2267, 0.3509], ["H", "2i", 0.3329, 0.2351, 0.5191], ["H", "2i", 0.3706, 0.6469, 0.0958], ["H", "2i", 0.3455, 0.5151, 0.7964], ["H", "2i", 0.3857, 0.6806, 0.3237], ["H", "2i", 0.3829, 0.3159, 0.9162], ["H", "2i", 0.4274, 0.2202, 0.7893], ["H", "2i", 0.4524, 0.3547, 0.092], ["H", "2i", 0.426, 0.7264, 0.7072], ["Pt", "2i", 0.0674, 0.2919, 0.1776], ["C", "2i", 0.0517, 0.8244, 0.6208], ["C", "2i", 0.1385, 0.7832, 0.5211], ["C", "2i", 0.3074, 0.0645, 0.1829], ["C", "2i", 0.3545, 0.3497, 0.5923], ["C", "2i", 0.4151, 0.2431, 0.2762], ["C", "2i", 0.429, 0.5701, 0.3487], ["C", "2i", 0.5061, 0.4722, 0.1666], ["C", "2i", 0.4862, 0.344, 0.8615], ["O", "2i", -0.0034, 0.6837, 0.6666], ["O", "2i", 0.0393, 0.9823, 0.6523], ["O", "2i", 0.1186, 0.2696, 0.0262], ["Cl", "2i", 0.0345, 0.5883, 0.1868], ["Cl", "2i", 0.2673, 0.8687, 0.8986]], "relaxed_in": "r²SCAN+rVV10", "before_relaxation": {"source": "a measured one from the Crystallography Open Database", "space_group": "P-1", "cell": {"a": 7.375, "b": 7.718, "c": 12.786, "alpha": 101, "beta": 96.95, "gamma": 109.82}, "sites": [["N", "2i", 0.0835, 0.0299, 0.161], ["N", "2i", 0.3631, 0.4018, 0.2431], ["H", "2i", 0.0225, 0.9698, 0.21], ["H", "2i", 0.0241, 0.9544, 0.0921], ["H", "2i", 0.085, 0.6455, 0.493], ["H", "2i", 0.1004, 0.8457, 0.4691], ["H", "2i", 0.1077, 0.3749, 0.001], ["H", "2i", 0.2835, 0.8282, 0.5413], ["H", "2i", 0.2899, 0.3127, 0.6455], ["H", "2i", 0.3127, 0.9478, 0.2031], ["H", "2i", 0.3252, 0.5116, 0.3939], ["H", "2i", 0.3441, 0.4658, 0.5744], ["H", "2i", 0.3493, 0.0746, 0.116], ["H", "2i", 0.3505, 0.2148, 0.3403], ["H", "2i", 0.3564, 0.2617, 0.5327], ["H", "2i", 0.3703, 0.6371, 0.104], ["H", "2i", 0.3706, 0.5211, 0.804], ["H", "2i", 0.3792, 0.6645, 0.3229], ["H", "2i", 0.4102, 0.3228, 0.915], ["H", "2i", 0.4466, 0.2471, 0.7969], ["H", "2i", 0.4484, 0.3632, 0.0963], ["H", "2i", 0.4579, 0.7387, 0.7129], ["Pt", "2i", 0.0565, 0.2852, 0.1757], ["C", "2i", 0.0626, 0.8316, 0.6242], ["C", "2i", 0.1396, 0.7835, 0.5231], ["C", "2i", 0.295, 0.059, 0.1822], ["C", "2i", 0.376, 0.3634, 0.597], ["C", "2i", 0.3991, 0.2348, 0.273], ["C", "2i", 0.4107, 0.5591, 0.3435], ["C", "2i", 0.4942, 0.465, 0.1646], ["C", "2i", 0.4974, 0.3507, 0.8633], ["O", "2i", 0.0073, 0.6933, 0.6715], ["O", "2i", 0.0552, 0.9895, 0.6552], ["O", "2i", 0.1104, 0.2661, 0.0273], ["Cl", "2i", 0.0242, 0.5773, 0.1838], ["Cl", "2i", 0.2725, 0.8719, 0.8984]]}}, "values": {"formation_energy_eV_per_atom": -0.386, "energy_above_hull_meV_per_atom": 170, "cohesive_energy_eV_per_atom": 4.14, "band_gap_eV": 2.81, "gap_is_direct": false, "least_direct_gap_eV": 2.84, "density_g_per_cm3": 2.37, "volume_Å3_per_atom": 8.92, "magnetic_order": "none", "formation_energy_with_spin_orbit_eV_per_atom": -0.387, "band_gap_with_spin_orbit_eV": 2.8, "least_direct_gap_with_spin_orbit_eV": 2.82, "covalent_groups_of_non_metals_per_formula_unit": {"C6H16N2": 1, "C2H3O2": 1, "OH": 1}, "dimensions_of_bonding": 0, "is_polar": false, "nearest_neighbours_Å": {"H–O": 0.97, "N–H": 1.04, "H–C": 1.08, "C–O": 1.24, "N–C": 1.47, "Pt–O": 1.98, "Pt–Cl": 2.31}, "neighbours": {"N1": "2 H at 1.04 Å (110° apart), 1 C at 1.47 Å and 1 Pt at 2.03 Å (C–N–Pt 109°)", "N2": "3 C (2 at 1.50 and 1 at 1.51 Å) and 1 Pt at 2.14 Å", "H1": "1 N at 1.04 Å, facing 1 O at 1.71 Å (N–H···O 153°)", "H2": "1 N at 1.04 Å, facing 1 O at 1.79 Å (N–H···O 164°)", "H3, H4, H6, H7, H8, H9, H10, H11, H12, H13, H14, H15, H16, H17, H18, H19 and H20": "1 C at 1.08 to 1.10 Å", "H5": "1 O at 0.97 Å, facing 1 Cl at 2.51 Å (O–H···Cl 139°)", "Pt": "2 O at 1.98 and 2.07 Å, 2 N at 2.03 and 2.14 Å and 2 Cl at 2.31 and 2.35 Å [PtO₂N₂Cl₂ octahedron, angles 85 to 96°]", "C1": "2 O at 1.24 and 1.30 Å (126° apart) and 1 C at 1.51 Å", "C2, C4 and C8": "3 H at 1.09 to 1.10 Å and 1 C at 1.51 to 1.52 Å", "C3, C5, C6 and C7": "2 H at 1.08 to 1.09 Å (107 to 110° apart), 1 N at 1.47 to 1.51 Å and 1 C at 1.51 to 1.52 Å (N–C–C 108 to 116°)", "O1": "1 C at 1.30 Å and 1 Pt at 2.07 Å (C–O–Pt 125°)", "O2": "1 C at 1.24 Å", "O3": "1 H at 0.97 Å and 1 Pt at 1.98 Å", "Cl1 and Cl2": "1 Pt at 2.31 to 2.35 Å"}, "lowest_mixture_of_other_formulas": [{"formula": "NH4Cl", "space_group": "P-43m", "share_of_atoms": 0.333, "formation_energy_eV_per_atom": -0.706, "structure_is_from": "the Materials Project"}, {"formula": "H2O", "space_group": "R-3", "share_of_atoms": 0.25, "formation_energy_eV_per_atom": -1.067, "structure_is_from": "the Materials Project"}, {"formula": "CH4", "space_group": "I-43m", "share_of_atoms": 0.208, "formation_energy_eV_per_atom": -0.258, "structure_is_from": "the Materials Project"}, {"formula": "C", "share_of_atoms": 0.181}, {"formula": "Pt", "share_of_atoms": 0.028}], "energy_above_that_mixture_meV_per_atom": 170}, "measured": ["Measured at 100 K: a = 7.375 Å, b = 7.718 Å, c = 12.786 Å, α = 101.00°, β = 96.95° and γ = 109.82° (Inorganic Chemistry, 2013; COD 4335477). The relaxed volume is 2.5% smaller. In the measured cell, the relaxed fractional coordinates put every atom but H within 0.16 Å of its measured place, and every H within 0.27 Å. A measured place of H is often rough, above all where it was found with X-rays, which hardly see H and put it too near the atom that it is bonded to."], "notes_on_the_results": {"notes": ["DFT reaches this structure both by itself and after a learned potential has taken the relaxation's first steps. No distortion of lower symmetry was looked for, except any that an order of spins or orbitals brings, so the crystal may be unstable against one.", "The strongest bonds, judged by their lengths, form separate PtC₈O₃N₂H₂₀Cl₂ groups, and the shortest contact between those is H–O at 1.79 Å. Between atoms other than H it is N–O at 2.80 Å.", "No moments survive from a start with parallel spins.", "The band gap is indirect, from the zone-boundary point k = (0.5, −0.5, 0) to the zone-boundary point k = (0, 0, 0.5). The least direct gap lies at the zone-boundary point k = (0, 0, 0.5). Here k is in the reciprocal axes of the conventional cell."]}, "run_times": {"relaxation_and_ground_state": ["The learned potential PET-MAD, first guess at the structure, which DFT may not use (72 atoms): 49 s on 4 vCPUs (AMD EPYC).", "r²SCAN+rVV10 single point, 3 runs (72 atoms): from 8 s (12 k-points) to 40 s (18 k-points, spin-polarised) on 16 vCPUs (Intel Xeon), summing to 83 s.", "r²SCAN+rVV10 relaxation, 3 runs (72 atoms): from 20 s (12 k-points, 11 steps) to 58 s (75 k-points, 2 steps) on 16 vCPUs, summing to 2.2 min.", "r²SCAN+rVV10 single point with band energies, 2 runs (72 atoms, 18 k-points): 32 s (bands at 45 k-points) and 64 s (bands at 96 k-points) on 16 vCPUs (Intel Xeon).", "r²SCAN+rVV10+SOC single point with band energies (72 atoms, 12 k-points, bands at 12 k-points): 52 s on 16 vCPUs (Intel Xeon).", "Together these used 1.7 vCPU-hours."]}}